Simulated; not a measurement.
{"formula": "Ti4PdIn5", "space_group": "P4/mmm", "property": "Bader charges", "method": {"name": "r²SCAN, with Bader's analysis of the density", "program": "our DFT code", "known_error": "In our tests on over 100 crystals, our DFT code's and VASP's mean charges of an element differed by 0.01 e in the median, and by about 0.3 e at most, in perchlorates, where our DFT code's match a calculation with all the electrons."}, "notes": ["Sites are numbered by element in the order of the structure's list, and are given only where an element's atoms differ by 0.05 e or more.", "A Bader charge is not an oxidation state: in a salt it's usually smaller, and in an alloy it also counts how the atoms share the space.", "Our own script averages the atoms' charges, and gives any maximum of the density on a bond between two like atoms of a non-metal or metalloid to those atoms.", "Electrons between the atoms, as in an electride, count as an atom's unless the density has a maximum there.", "The remaining notes are on the crystal's structure and ground state.", "r²SCAN can give a metal moments that are too large, or that the real one lacks, and can choose the wrong order."], "structure": {"cell": {"a": 3.024, "c": 20.612}, "sites": [["Ti", "2g", 0, 0, 0.19], ["Ti", "2g", 0, 0, 0.3965], ["Pd", "1a", 0, 0, 0], ["In", "1d", 0.5, 0.5, 0.5], ["In", "2h", 0.5, 0.5, 0.0897], ["In", "2h", 0.5, 0.5, 0.2935]], "relaxed_in": "r²SCAN", "starting_structure": "a calculated one from the Alexandria database"}, "values": {"mean_charges_e": {"Ti": 0.86, "Pd": -0.59, "In": -0.57}, "charges_of_unlike_sites_e": {"In1": -0.86, "In2": -0.14, "In3": -0.86}, "mean_basin_volumes_Å3": {"Ti": 14.1, "Pd": 18.0, "In": 22.8}}, "ground_state": {"method": "r²SCAN", "program": "our DFT code", "energy_above_hull_meV_per_atom": 22, "magnetic_order": "antiferromagnetic"}, "run_times": {"this_property": ["Our DFT code, r²SCAN single point with Bader charges (20 atoms, 256 k-points, spin-polarised): 40 s on 16 vCPUs (AMD EPYC)."]}}